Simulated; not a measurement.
{"formula": "Sc5GeO5", "space_group": "C2/m", "property": "optical response and colour of a metal", "method": {"name": "r²SCAN", "program": "dft", "known_error": "In our tests on 21 metals, its reflectance near 633 nm missed the measured one by 4 percentage points in the median, but by 19 to 28 in copper, TiN and AuAl₂, and in an earlier test by 38 in VN."}, "notes": ["The spectrum is that of independent particles, without local fields or spin–orbit coupling. The free electrons' damping isn't calculated, but taken as 0.1 eV. The transitions between bands are smeared by 0.1 eV, and their lifetimes, which would smooth peaks and dips, are left out.", "A reflectance is a flat surface's at normal incidence, and the colour is that of its mirror reflection in daylight. They and ε are means over polarisations. The film is free-standing and has that mean ε, and the sunlight is AM1.5G. The sphere is far smaller than the wavelength, and a value for a range is a mean over photon energy.", "The lowest plasmon is taken as the first energy at which ε₁ rises through zero with an ε₂ under 2, or under 5 if that zero is sharp. The strongest peak of energy loss can lie far higher."], "caution": "The crystal's structure or ground state is in some doubt; see the notes after the results.", "structure": {"cell": {"a": 11.037, "b": 4.78, "c": 6.783, "beta": 117.21}, "sites": [["Sc", "2a", 0, 0, 0], ["Sc", "4i", 0.2736, 0, 0.6627], ["Sc", "4i", 0.3517, 0, 0.2007], ["Ge", "2b", 0, 0.5, 0], ["O", "2d", 0, 0.5, 0.5], ["O", "4i", 0.1698, 0, 0.8443], ["O", "4i", 0.2028, 0, 0.3207]], "relaxed_in": "r²SCAN", "starting_structure": "a guess, made by putting other elements into a known structure and scaling its cell"}, "values": {"unscreened_plasma_energy_of_free_electrons_eV": 2.54, "least_unscreened_plasma_energy_over_polarisations_eV": 1.61, "polarisation_of_plasmon_and_onset": "in the direction in which the crystal conducts best", "lowest_plasmon_eV": 1.27, "interband_onset_eV": null, "width_of_clear_window_above_plasmon_eV": 0.03, "reflectance_percent": {"450 nm": 26, "550 nm": 22, "633 nm": 20, "650 nm": 19}, "permittivity_at_633_nm": {"ε1": 5.7, "ε2": 2.7}, "interband_ε2": {"0.5 eV": 6.7, "0.75 eV": 2.8, "1 eV": 1.6, "1.25 eV": 2.8, "1.5 eV": 2.8, "2 eV": 2.7, "3 eV": 5.8, "5 eV": 3.8}, "colour_CIELAB": {"L*": 54, "a*": -1, "b*": -7, "C*": 7}, "sunlight_absorbed_by_an_opaque_piece_percent": 73, "daylight_through_a_10_nm_film_percent": 68, "width_of_hyperbolic_range_eV": 0.41, "absorption_of_a_small_sphere_in_water_um2_per_um3": {"400 to 700 nm": 8.9, "700 to 1350 nm": 10}, "mean_interband_ε2_from_800_to_2500_nm": 3.0}, "ground_state": {"method": "r²SCAN", "program": "dft", "energy_above_hull_meV_per_atom": 437, "magnetic_order": "none"}, "notes_on_the_results": {"notes": ["The free electrons' plasma energy is 2.54 eV (3.7 along b, 1.8 nearly perpendicular to the ab plane and 1.6 at 3° from a). The plasmon is given for light polarised in the direction in which the crystal conducts best. With the transitions between bands, the lowest plasmon lies at 1.27 eV, where that polarisation's ε₁ rises through zero and ε₂, with the free electrons' part, is 1.6.", "Up to 8 eV, the mean ε₂ of the transitions between bands has a local peak of 6.3 at 3.7 eV. For light polarised in the direction in which the crystal conducts best, the ε₂ of the transitions between bands is already over 1 at 0.3 eV, the lowest energy that is looked at, so no onset is given. But it falls under 1 higher up. Counting only energies below 5 eV, it stays there longest from 0.36 eV, and that stretch ends at 1.30 eV. It stays under 1 from the plasmon up to 1.30 eV, which is a clear window of 0.03 eV, less than the transitions are smeared by.", "At 633 nm, depending on the polarisation, the reflectance runs from 19 to 21%, a contrast of 2 points.", "Between 0.5 and 5 eV, a small sphere of it in water absorbs with its most prominent peak at 1.09 eV, where its cross-section for each volume is 26 μm² per μm³ and ε is −3.3 + 1.7i for the polarisation that absorbs most. By 5 eV that cross-section has risen further, to 39. The sphere's plasmon needs ε₁ near −3.5 and a small ε₂.", "From 0.76 eV to 1.17 eV the crystal is hyperbolic: ε₁ is negative for one polarisation and positive for another, and in both larger in size than ε₂. The loss matters least at 0.96 eV, where ε is −6.7 + 2.1i along b and 6.1 + 2.2i perpendicular to the bc plane. Its lower end is set by the positive ε₁, and just beyond it ε is 2.4 + 2.5i nearly perpendicular to the bc plane. Its upper end is set by the negative ε₁, and just beyond it ε is −1.4 + 1.5i along b.", "The remaining notes are on the crystal's structure and ground state.", "The crystal's relaxation moved far from the starting structure."]}, "run_times": {"this_property": ["r²SCAN single point with independent-particle optics (11 atoms, 420 k-points, 75 empty bands): 6.5 min on 16 vCPUs (AMD EPYC)."]}}